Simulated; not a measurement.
{"formula": "FeNi3Al4", "space_group": "P4/mmm", "property": "electric field gradients and quadrupole couplings", "method": {"name": "r²SCAN", "program": "our DFT code", "known_error": "In our tests on 74 crystals, none a known magnet or with a U, 83 quadrupole couplings lay typically 10% from the measured ones, but small ones can be far off, and in four salts with nearly degenerate d orbitals Fe's Mössbauer splittings were mostly 1.6 to 3 times too large."}, "notes": ["The gradients are for atoms at rest. Vzz is the tensor's principal value of largest size. A coupling is the size of eQVzz/h, for the isotope's tabulated quadrupole moment Q (Stone, IAEA, INDC(NDS)-0833, 2021). A site's number counts its element's sites in the structure's order.", "The gradients are those of the magnetic state, whose order, uneven filling of the orbitals or slight distortion can give a site a gradient or an asymmetry that the structure's symmetry forbids. Where it makes a site's atoms differ, the largest is given. An NQR line leaves out the hyperfine field of that order, which would split it.", "The remaining notes are on the crystal's structure and ground state.", "r²SCAN puts the magnetic metals Cr, Fe and Co too low in energy beside many of their compounds, so one that has been made can seem unstable, most of all where that element is among its competing phases.", "r²SCAN can give a metal moments that are too large, or that the real one lacks, and can choose the wrong order."], "caution": "Some of these results are doubtful; see the notes after them.", "structure": {"cell": {"a": 2.849, "c": 11.797}, "sites": [["Fe", "1a", 0, 0, 0], ["Ni", "1b", 0, 0, 0.5], ["Ni", "2g", 0, 0, 0.2559], ["Al", "2h", 0.5, 0.5, 0.1333], ["Al", "2h", 0.5, 0.5, 0.3782]], "relaxed_in": "r²SCAN", "starting_structure": "a calculated one from the Alexandria database"}, "values": {"sites": {"Fe": {"Vzz_1e21_V_per_m2": null}, "Ni1": {"Vzz_1e21_V_per_m2": -0.51, "asymmetry": 0.13, "isotope": "61Ni", "quadrupole_coupling_size_MHz": 2.01, "highest_NQR_line_MHz": 1.01}, "Ni2": {"Vzz_1e21_V_per_m2": -0.39, "asymmetry": 0.01, "isotope": "61Ni", "quadrupole_coupling_size_MHz": 1.54, "highest_NQR_line_MHz": 0.769}, "Al1": {"Vzz_1e21_V_per_m2": -0.23, "asymmetry": 0.07, "Vzz_axis": "along c", "isotope": "27Al", "quadrupole_coupling_size_MHz": 0.819, "highest_NQR_line_MHz": 0.245}, "Al2": {"Vzz_1e21_V_per_m2": -0.12, "asymmetry": 0.57, "Vzz_axis": "at right angles to c", "isotope": "27Al", "quadrupole_coupling_size_MHz": 0.425, "highest_NQR_line_MHz": 0.121}}}, "ground_state": {"method": "r²SCAN", "program": "our DFT code", "energy_above_hull_meV_per_atom": 26, "magnetic_order": "antiferromagnetic"}, "notes_on_the_results": {"notes": ["In 10²¹ V/m², Vzz comes out as +0.26 (asymmetry 0.08) at Fe. That isn't given as a value, since it changes much with the k-points.", "By Löwdin's projections, Al1's p orbital along the axis of Vzz holds 0.85 electrons, and the two across it 0.82 each on average; Al2's p orbital along the axis of Vzz holds 0.82 electrons, and the two across it 0.83 each on average. These counts move charge from anions to cations, so they compare only between sites with like neighbours, and to about 0.03 electron. In our tests an imbalance of under 0.2 electron followed the gradient poorly.", "The gradient at Ni1 and Ni2 is less sure than the known error says. In our repeats of gradients over 0.3 × 10²¹ V/m² that passed our other checks, our DFT code's and VASP's sizes differed by over a quarter at 17 of 48 sites of Ni and 12 of 44 of Ir, against 4% of all others.", "At Ni1 and Ni2, a coarser mesh of k-points may change the gradient by up to a quarter, or by 0.04 × 10²¹ V/m² where it is small.", "The remaining notes are on the crystal's structure and ground state.", "In its magnetic order, a distortion strains the crystal by up to 1.7%, which is averaged out in the structure that is given."]}, "run_times": {"this_property": ["Our DFT code, r²SCAN single point with electric field gradients, 2 runs (16 atoms, spin-polarised): 43 s (432 k-points) and 80 s (952 k-points) on 16 vCPUs (AMD EPYC).", "Our DFT code, r²SCAN single point (16 atoms, 432 k-points, spin-polarised): 45 s on 16 vCPUs (AMD EPYC).", "Together these used 45 vCPU-minutes."]}}